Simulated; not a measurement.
{"formula": "BeSe", "space_group": "P4_2/mnm", "property": "effective masses", "method": {"name": "r²SCAN without spin–orbit coupling or phonons, as the bare bands' conductivity masses, averaged over each edge's carriers at 300 K", "program": "The DFT code and BoltzTraP2 26.3.1", "known_error": "In our tests against HSE06 with spin–orbit coupling, r²SCAN's mean masses were 8% off for the electrons of 12 semiconductors and 13% off for the holes of nine, which were mostly too light."}, "notes": ["A carrier's mass is the harmonic mean over directions.", "The distance to the next band is the least at one k-point, among the states within 0.1 eV of the edge.", "Coordinates of k are in the reciprocal axes of the conventional cell.", "The remaining notes are on the crystal's structure and ground state.", "The gap in r²SCAN is typically 20 to 30% too narrow, by our tests."], "structure": {"cell": {"a": 6.267, "c": 3.666}, "sites": [["Be", "4f", 0.1691, 0.1691, 0], ["Se", "4g", 0.191, 0.809, 0]], "relaxed_in": "r²SCAN", "starting_structure": "a calculated one from the Alexandria database"}, "values": {"electron_mass_mₑ": 0.46, "electron_masses_by_direction_mₑ": {"in the ab plane": 0.44, "along c": 0.51}, "electron_density_of_states_mass_mₑ": 0.72, "effective_density_of_conduction_states_at_300_K_per_cm3": 1.5e+19, "conduction_bottom_at": "near k = (0, 0, 0.3)", "distance_to_the_next_conduction_band_eV": 2.05, "hole_mass_mₑ": 0.63, "hole_masses_by_direction_mₑ": {"in the ab plane": 0.51, "along c": 1.3}, "hole_density_of_states_mass_mₑ": 1.6, "effective_density_of_valence_states_at_300_K_per_cm3": 5.2e+19, "valence_top_at": "near k = (0.06, 0.06, 0)", "distance_to_the_next_valence_band_eV": 0.0}, "ground_state": {"method": "r²SCAN", "program": "dft", "energy_above_hull_meV_per_atom": 62, "magnetic_order": "none"}, "notes_on_the_results": {"notes": ["The remaining notes are on the crystal's structure and ground state.", "The crystal lies 62 meV per atom above another structure of this formula, one from the Materials Project in space group F-43m."]}, "run_times": {"this_property": ["r²SCAN single point with band energies, 3 runs (8 atoms, 72 k-points): from 6 s (bands at 1 k-point) to 11 s (bands at 155 k-points) on 4 vCPUs (AMD EPYC), summing to 28 s.", "r²SCAN single point with band energies, 4 runs (8 atoms, 72 k-points): from 5 s (bands at 320 k-points) to 6 s (bands at 218 k-points) on 16 vCPUs (AMD EPYC), summing to 22 s.", "BoltzTraP2, band interpolation and Boltzmann transport (8 atoms, 6 bands, 615 irreducible k-points): 24 s on 4 vCPUs (AMD EPYC).", "Together these used 9.3 vCPU-minutes."]}}